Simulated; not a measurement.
{"formula": "C14H11IN2S", "space_group": "P-1", "property": "spin–orbit splittings at the band edges", "method": {"name": "r²SCAN with spin–orbit coupling", "program": "dft", "known_error": "In our tests on 11 semiconductors with no atom heavier than tellurium, r²SCAN's split-off energies were typically 5% under the measured ones (in Carrier and Wei, arXiv:cond-mat/0403409), while its gaps are usually too narrow, and its spin splittings have had only one test against measurement (Sakano et al., arXiv:1205.3005)."}, "notes": ["The bands, and so the gap, were made self-consistent with spin–orbit coupling, with no atom moved.", "The crystal has an inversion, which with time reversal keeps every level twofold, so no band's spins are split.", "Coordinates of k are in the reciprocal axes of the conventional cell.", "The remaining notes are on the crystal's structure and ground state.", "In a crystal of molecules, the gap in r²SCAN+rVV10 was typically 35 to 45% narrower than by G₀W₀ in our tests."], "values": {"r²SCAN_gap_without_the_coupling_eV": 2.72, "r²SCAN_gap_with_the_coupling_eV": 2.72, "valence_top_at": "zone-boundary point k = (−0.5, 0.5, 0.5)", "conduction_bottom_at": "zone-boundary point k = (0.5, 0, 0)", "valence_spin_splitting_meV": 0, "valence_spin_splitting_coefficient_α_eV_Å": 0, "conduction_spin_splitting_meV": 0, "conduction_spin_splitting_coefficient_α_eV_Å": 0}, "structure": {"cell": {"a": 7.645, "b": 8.108, "c": 11.041, "alpha": 92, "beta": 95.41, "gamma": 109.53}, "sites": [["C", "2i", 0.0266, 0.2113, 0.3668], ["C", "2i", 0.0185, 0.783, 0.8523], ["C", "2i", 0.0184, 0.7128, 0.2017], ["C", "2i", 0.0797, 0.2902, 0.26], ["C", "2i", 0.1263, 0.943, 0.6393], ["C", "2i", 0.1721, 0.9383, 0.8593], ["C", "2i", 0.2246, 0.017, 0.7513], ["C", "2i", 0.2717, 0.0273, 0.9756], ["C", "2i", 0.2886, 0.9591, 0.0892], ["C", "2i", 0.4056, 0.5701, 0.7218], ["C", "2i", 0.4334, 0.2504, 0.098], ["C", "2i", 0.4414, 0.1177, 0.2896], ["C", "2i", 0.4575, 0.7209, 0.655], ["C", "2i", 0.4611, 0.5844, 0.8447], ["H", "2i", 0.0269, 0.2785, 0.0653], ["H", "2i", 0.0227, 0.4208, 0.7696], ["H", "2i", 0.0399, 0.805, 0.2805], ["H", "2i", 0.0901, 0.2748, 0.8652], ["H", "2i", 0.1043, 0.2701, 0.454], ["H", "2i", 0.17, 1.0053, 0.5566], ["H", "2i", 0.2012, 0.4082, 0.2636], ["H", "2i", 0.3434, 0.1376, 0.757], ["H", "2i", 0.3246, 0.4437, 0.6759], ["H", "2i", 0.3986, -0.0024, 0.3356], ["H", "2i", 0.4258, 0.4695, 0.8974], ["N", "2i", 0.3612, 0.2041, 0.9825], ["N", "2i", 0.391, 0.1048, 0.1673], ["S", "2i", 0.2349, 0.7468, 0.1345], ["I", "2i", 0.3838, 0.6993, 0.4664]], "relaxed_in": "r²SCAN+rVV10", "starting_structure": "a measured one from the Crystallography Open Database"}, "ground_state": {"method": "r²SCAN+rVV10", "program": "dft", "energy_above_hull_meV_per_atom": 249, "magnetic_order": "none"}, "notes_on_the_results": {"notes": ["Without the coupling, neither edge is a threefold level that lies clear of the other bands, so no split-off energy is given.", "The remaining notes are on the crystal's structure and ground state.", "Its volume ends 6% smaller than in the measured structure from which it began. The calculation leaves out thermal and zero-point expansion."]}, "run_times": {"this_property": ["r²SCAN single point, 2 runs (58 atoms): 8 s (18 k-points) and 33 s (75 k-points) on 16 vCPUs (Intel Xeon).", "r²SCAN single point with band energies, 3 runs (58 atoms, 18 k-points): from 22 s (bands at 15 k-points) to 34 s (bands at 96 k-points) on 16 vCPUs (Intel Xeon), summing to 80 s.", "r²SCAN+SOC single point with band energies (58 atoms, 18 k-points, with a search for the band edges over many further k-points): 27 s on 16 vCPUs (Intel Xeon).", "Together these used 39 vCPU-minutes."]}}